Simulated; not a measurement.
{"formula": "V5Ga3", "space_group": "I-4m2", "property": "relaxed structure and formation energy", "method": {"name": "r²SCAN", "program": "dft", "known_error": "On alloys and other crystals with few anions or none in our tests, it missed measured formation enthalpies by 0.05 eV per atom and volumes by 1.5% on average. Its competing phases and elements may have used any of our builds. Put on one zero, their energies agreed within 0.13 meV per atom in nine of ten, but about one magnetic run in fifty ended in another state."}, "notes": ["A learned potential took the relaxation's first steps, and DFT finished it. No distortion of lower symmetry was looked for, except any that an order of spins or orbitals brings, so the crystal may be unstable against one.", "The hull is built from a list of measured and predicted phases of these elements, in the same method. Most of those were relaxed by a learned potential and then loosely by DFT, which in a few left the potential's cell as it was.", "In our tests the cohesive energies of 22 transition metals missed by 0.4 eV per atom on average, and a compound carries its elements' errors in proportion.", "The states at the Fermi level are averaged over about 0.1 eV.", "A label such as V1 counts that element's sites, in the structure's order.", "The formation energy is relative to bcc V and α-Ga."], "values": {"formation_energy_eV_per_atom": -0.229, "energy_above_hull_meV_per_atom": 60, "cohesive_energy_eV_per_atom": 4.21, "band_gap_eV": 0.0, "states_at_fermi_level_per_eV_per_atom": 0.48, "unenhanced_sommerfeld_coefficient_mJ_per_K2_per_mol_of_atoms": 1.14, "density_g_per_cm3": 7.07, "volume_Å3_per_atom": 13.63, "magnetic_order": "none", "dimensions_of_bonding": 3, "is_polar": false, "nearest_neighbours_Å": {"V–Ga": 2.59, "V–V": 2.59}, "neighbours": {"V1": "8 Ga (4 at 2.59 and 4 at 2.78 Å) and 4 V at 2.73 Å [cuboctahedron]", "V2": "8 V (4 at 2.59, 2 at 2.72 and 2 at 2.76 Å) and 4 Ga (2 at 2.66 and 2 at 2.70 Å) [cuboctahedron]", "V3": "6 Ga (4 at 2.60 and 2 at 2.73 Å) and 6 V (2 at 2.72, 2 at 2.73 and 2 at 2.76 Å) [cuboctahedron]", "Ga1": "8 V (4 at 2.59 and 4 at 2.73 Å) and 4 Ga at 2.78 Å [cuboctahedron]", "Ga2": "10 V at 2.60 to 2.78 Å and 2 Ga at 2.78 Å [cuboctahedron]"}, "lowest_mixture_of_other_formulas": [{"formula": "V3Ga", "space_group": "Fm-3m", "share_of_atoms": 0.5, "formation_energy_eV_per_atom": -0.278, "structure_is_from": "our own calculations"}, {"formula": "VGa", "space_group": "P4/mmm", "share_of_atoms": 0.5, "formation_energy_eV_per_atom": -0.301, "structure_is_by_analogy": true}], "energy_above_that_mixture_meV_per_atom": 60}, "structure": {"cell": {"a": 3.669, "c": 16.2}, "sites": [["V", "2a", 0, 0, 0], ["V", "4e", 0, 0, 0.2482], ["V", "4f", 0, 0.5, 0.1245], ["Ga", "2b", 0, 0, 0.5], ["Ga", "4f", 0, 0.5, 0.6293]], "relaxed_in": "r²SCAN", "before_relaxation": {"source": "a calculated one from the Alexandria database", "space_group": "I-4m2", "cell": {"a": 3.69, "c": 16.336}, "sites": [["V", "2a", 0, 0, 0], ["V", "4e", 0, 0, 0.2486], ["V", "4f", 0, 0.5, 0.1246], ["Ga", "2b", 0, 0, 0.5], ["Ga", "4f", 0, 0.5, 0.6298]]}}, "notes_on_the_results": {"notes": ["Another structure of this formula, one from Alexandria in space group I4/mcm, lies 52 meV per atom below the crystal. That structure has a formation energy of −0.281 eV per atom and 14.1 Å³ per atom, and is listed with 16 atoms in its primitive cell. On its own mesh of k-points, that structure's gap is zero in r²SCAN.", "No lower state came from starting with parallel or opposed spins."]}, "run_times": {"relaxation_and_ground_state": ["The learned potential PET-OMat, first guess at the structure, which DFT may not use (8 atoms): 8 s on 4 vCPUs (Intel Xeon).", "r²SCAN single point, 15 runs: from 9 s (8 atoms, 400 k-points, light settings) to 44 s (16 atoms, 196 k-points, spin-polarised, light settings) on 4 vCPUs (Intel Xeon), summing to 5.2 min.", "r²SCAN single point, 3 runs (16 atoms, spin-polarised): from 15 s (200 k-points, light settings) to 64 s (400 k-points) on 16 vCPUs (Intel Xeon), summing to 2.0 min.", "r²SCAN relaxation (8 atoms, 400 k-points, 6 steps): 21 s on 4 vCPUs (Intel Xeon).", "r²SCAN single point with band energies (8 atoms, 512 k-points, bands at 184 k-points): 34 s on 4 vCPUs (Intel Xeon).", "Together these used 57 vCPU-minutes."]}}